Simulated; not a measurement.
{"formula": "BaS3", "space_group": "P-42_1m", "property": "electric field gradients and quadrupole couplings", "method": {"name": "r²SCAN+rVV10", "program": "dft", "known_error": "In our tests on 74 crystals, 83 quadrupole couplings of various elements lay typically 10% from the measured ones, and within 25% four times in five, though small ones can be far off."}, "notes": ["The gradients are for atoms at rest. Vzz is the tensor's principal value of largest size. A coupling is the size of eQVzz/h, for the isotope's tabulated quadrupole moment Q (Stone, IAEA, INDC(NDS)-0833, 2021). A site's number counts its element's sites in the structure's order.", "The remaining notes are on the crystal's structure and ground state.", "The gap in r²SCAN+rVV10 is typically 20 to 30% too narrow, by our tests."], "caution": "The crystal's structure or ground state is in some doubt; see the notes after the results.", "values": {"sites": {"Ba": {"Vzz_1e21_V_per_m2": -3.11, "asymmetry": 0.0, "isotope": "137Ba", "quadrupole_coupling_size_MHz": 17.7, "highest_NQR_line_MHz": 8.87}, "S1": {"Vzz_1e21_V_per_m2": -25.6, "asymmetry": 0.6, "Vzz_axis": "at right angles to c", "isotope": "33S", "quadrupole_coupling_size_MHz": 42.9, "highest_NQR_line_MHz": 22.7}, "S2": {"Vzz_1e21_V_per_m2": 25.7, "asymmetry": 0.13, "Vzz_axis": "towards a neighbouring S", "isotope": "33S", "quadrupole_coupling_size_MHz": 43.1, "highest_NQR_line_MHz": 21.6}}}, "structure": {"cell": {"a": 6.874, "c": 4.16}, "sites": [["Ba", "2a", 0, 0, 0], ["S", "2c", 0, 0.5, 0.207], ["S", "4e", 0.1798, 0.6798, 0.4774]], "relaxed_in": "r²SCAN+rVV10", "starting_structure": "a calculated one from the Materials Project"}, "ground_state": {"method": "r²SCAN+rVV10", "program": "dft", "energy_above_hull_meV_per_atom": 0, "magnetic_order": "none"}, "notes_on_the_results": {"notes": ["By Löwdin's projections, S1's p orbital along the axis of Vzz holds 1.79 electrons, and the two across it 1.15 each on average; S2's p orbital along the axis of Vzz holds 1.04 electrons, and the two across it 1.71 each on average. These counts move charge from anions to cations, so they compare only between sites with like neighbours, and to about 0.03 electron. They can explain a change of tens of percent in a gradient, but no smaller one.", "The remaining notes are on the crystal's structure and ground state.", "Learned potentials relaxed some other structures of this formula and put them higher, and DFT didn't calculate them, so one may still be lower."]}, "run_times": {"this_property": ["r²SCAN+rVV10 single point with electric field gradients (8 atoms, 192 k-points): 11 s on 4 vCPUs (Intel Xeon).", "r²SCAN+rVV10 single point (8 atoms, 192 k-points): 8 s on 4 vCPUs (AMD EPYC).", "Together these used 76 vCPU-seconds."]}}